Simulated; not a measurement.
{"formula": "Co2Si", "space_group": "Pnma", "property": "dilute substitutional solute", "of": {"solute": "P"}, "method": {"name": "r²SCAN supercell, relaxed in a fixed cell and corrected for its strain", "program": "dft", "known_error": "In pure non-magnetic metals, plain r²SCAN missed 22 measured heats of solution by 0.13 eV on average and up to 0.5, 32 changes of volume by 0.6 Å³ and up to 3.8, with transition metals' the worst, and 18 bindings with a vacancy by 0.07 eV and up to 0.2, and all three heats at saturation were 0.3 to 0.7 eV too high; no compound was checked; no magnet was checked in this functional."}, "notes": ["One atom of P took the place of one of Si or Co in a ferromagnetic supercell of 72 atoms that repeats every 9.3 Å, and the atoms were relaxed in the fixed cell. Each of three unlike sites was calculated.", "No site between the atoms was calculated. Each relaxation kept its starting symmetry, so a lower form with less would have been missed. Zero-point motion and the entropy of vibrations are left out.", "An element's sites are numbered in the order in which the structure lists them.", "The remaining notes are on the crystal's structure and ground state.", "r²SCAN puts the magnetic metals Cr, Fe and Co too low in energy beside many of their compounds, so one that has been made can seem unstable, most of all where that element is among its competing phases.", "r²SCAN can give a metal moments that are too large, or that the real one lacks, and can choose the wrong order."], "caution": "The crystal's structure or ground state is in some doubt; see the notes after the results.", "values": {"replaces": "Si", "heat_of_solution_from_its_element_eV": -1.0, "chemical_potential_of_the_replaced_atom_for_that_heat_from_its_element_eV": -0.96, "heat_of_solution_at_saturation_eV": 0.36, "change_of_volume_Å3_per_solute_atom": -0.6}, "structure": {"cell": {"a": 4.853, "b": 3.705, "c": 6.966}, "sites": [["Co", "4c", 0.0353, 0.25, 0.2211], ["Co", "4c", 0.1726, 0.25, 0.5633], ["Si", "4c", 0.201, 0.25, 0.8961]], "relaxed_in": "r²SCAN", "starting_structure": "a measured one from the Crystallography Open Database"}, "ground_state": {"method": "r²SCAN", "program": "dft", "energy_above_hull_meV_per_atom": 4, "magnetic_order": "ferromagnetic"}, "notes_on_the_results": {"notes": ["Its heat of solution on Si is −1.00 eV, counted from black P (space group Cmce; measured enthalpies usually start from red P or else from white P, which lies higher), so dissolving it gives off heat. That is for the growth of the host that favours the solute most, with a chemical potential, counted from the element at 0 K, of −0.96 eV for Si, in equilibrium with solid Co₃Si (structure by analogy). It would be 1.00 eV on Co1 and 1.40 eV on Co2, in the growth that favours each. At saturation the heat on Si is 0.36 eV, with chemical potentials, counted from the elements at 0 K, of −1.36 eV for P and −0.96 eV for Si, in equilibrium with solid Co₂P (structure by analogy). That heat depends on how stable solid Co₂P really is, for which only a predicted structure was used. The higher that is, the less dissolves.", "Relaxing moves the nearest atoms: 10 Co by 0.02 Å inwards on average. By the cell's stress and the host's bulk modulus, each atom of P would shrink the crystal by 0.6 Å³, or 6% of a mean atom's volume. The P has next to no moment. It changes the crystal's net moment by −0.24 μB.", "The remaining notes are on the crystal's structure and ground state.", "Learned potentials relaxed some other structures of this formula and put them higher, and DFT didn't calculate them, so one may still be lower."]}, "run_times": {"this_property": ["Choice of a supercell: 2 s on 16 vCPUs (AMD EPYC).", "r²SCAN single point, 3 runs (12 atoms, 1,152 k-points, spin-polarised): 69 s to 2.6 min each on 16 vCPUs (AMD EPYC), summing to 5.5 min.", "r²SCAN single point, 3 runs (72 atoms, 192 k-points, spin-polarised): 10 to 12 min each on 32 vCPUs (AMD EPYC), summing to 33 min.", "r²SCAN relaxation in a fixed cell, 6 runs (72 atoms, 24 k-points, spin-polarised): from 3.2 min (4 steps) to 5.3 min (6 steps) on 16 vCPUs (AMD EPYC), summing to 25 min.", "Together these used 26 vCPU-hours.", "Its runs, timed or not, include those on the perfect crystal, but not any shared ones behind its elements' energies and its competing phases."]}}